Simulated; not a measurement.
{"formula": "Li7Mn5O12", "space_group": "P-1", "property": "orbital make-up of the electronic states", "method": {"name": "r²SCAN+U (U = 1.7 eV on Mn), with Löwdin's projections of the states", "program": "our DFT code", "known_error": "In our tests on eleven compounds of Cr to Ni, VASP's U, which acts on other orbitals than our DFT code's, gave the d states 1 to 9 points more of the valence edge, in one made the lowest empty state another band's, and moved the d states' centre up by up to 0.4 eV and the anion's p down by up to 0.6 in the five where those were compared, while another choice of orbitals often changes a share by 10 to 60% of itself."}, "notes": ["Our DFT code projects the states on free atoms' orbitals, made orthogonal by Löwdin's method, and our own script averages over energy, so counts and shares are approximate.", "A shell's centre is the mean energy of the middle 80% of its filled states, over all its element's atoms, and its marks are the means around their 10% and 90% points. Its count includes its share of the bonds, so a formally empty shell has one too.", "What a shell has below the lowest energy that is counted, as in the 2s bands of N, O and F, is left out, so its count can be short.", "Energies are from the valence-band top, and states are counted down to −12 eV. A shell may have gaps between its marks, so its centre is a mean and needn't be a level. Weight in a distant band can pull a mark far out, and the centre too.", "The U lowers the filled states of the shell that it acts on and raises the empty ones, so these figures depend on its size.", "The shares of the highest filled and the lowest empty state are means over any states that are degenerate with them. Those within 0.3 eV can differ, since a flatter band nearby can outweigh that state.", "The rest of the states lies in shells that aren't named, such as most elements' outer s, or in no orbital, as between the atoms. Most metals' empty p shells aren't projected on, so their neighbours' counts and shares take in part of that weight.", "The remaining notes are on the crystal's structure and ground state.", "In our tests on oxides, the gap in r²SCAN with a U missed measured ones by 0.5 eV on average, and was about as often too wide as too narrow.", "r²SCAN+U can choose the wrong magnetic order, or give one to a crystal that really has none."], "caution": "The crystal's structure or ground state is in some doubt; see the notes after the results.", "values": {"filled_shells": {"Mn 3d": {"electrons_per_atom": 4.9, "centre_eV": -4.13, "lower_mark_eV": -6.3, "upper_mark_eV": -1.4}, "O 2p": {"electrons_per_atom": 5.1, "centre_eV": -3.53, "lower_mark_eV": -5.8, "upper_mark_eV": -1.6}}, "shares_within_0.3_eV_of_the_valence_band_top_percent": {"O 2p": 52, "Mn 3d": 44, "the rest": 4}, "shares_within_0.3_eV_of_the_conduction_band_bottom_percent": {"Mn 3d": 56, "O 2p": 37, "the rest": 8}, "shares_of_the_highest_filled_state_percent": {"O 2p": 51, "Mn 3d": 45, "the rest": 4}, "shares_of_the_lowest_empty_state_percent": {"Mn 3d": 57, "O 2p": 35, "the rest": 8}}, "structure": {"cell": {"a": 4.954, "b": 4.97, "c": 9.758, "alpha": 86.93, "beta": 78.64, "gamma": 62.46}, "sites": [["Li", "1a", 0, 0, 0], ["Li", "2i", 0.0862, 0.3229, 0.7533], ["Li", "2i", 0.2409, 0.0029, 0.2468], ["Li", "2i", 0.4182, 0.6639, 0.7575], ["Mn", "1f", 0.5, 0, 0.5], ["Mn", "2i", 0.1669, 0.6661, 0.501], ["Mn", "2i", 0.3319, 0.3322, 0.0001], ["O", "2i", 0.0519, 0.628, 0.8908], ["O", "2i", 0.1555, 0.9712, 0.6212], ["O", "2i", 0.177, 0.3622, 0.3816], ["O", "2i", 0.3166, 0.6452, 0.1115], ["O", "2i", 0.4076, 0.9859, 0.8914], ["O", "2i", 0.4904, 0.3034, 0.618]], "relaxed_in": "r²SCAN+U (U = 1.7 eV on Mn)", "starting_structure": "a calculated one from the Materials Project"}, "ground_state": {"method": "r²SCAN+U", "program": "our DFT code", "energy_above_hull_meV_per_atom": 23, "magnetic_order": "antiferromagnetic"}, "notes_on_the_results": {"notes": ["The remaining notes are on the crystal's structure and ground state.", "The electrons with a U may settle in several states, and this is the lowest that a search found in this cell."]}, "run_times": {"this_property": ["Our DFT code, r²SCAN+U single point with density of states (48 atoms, 45 k-points, 462-point k-mesh for the density of states, spin-polarised): 7.1 min on 16 vCPUs (Intel Xeon)."]}}